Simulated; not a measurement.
{"formula": "Zr3NiS", "space_group": "Pnma", "property": "plasma frequency and Fermi velocity", "method": {"name": "r²SCAN", "program": "The DFT code and BoltzTraP2 26.3.1", "known_error": "In our tests on 28 metals, its plasma frequencies missed the measured ones by 13% in the median and were mostly too high, most of all in the magnets Fe and FeSn, at 1.7 and 2.6 times the measured."}, "notes": ["BoltzTraP2 interpolated the bands from 282 irreducible k-points. The sums over the Fermi surface are at 300 K, without spin–orbit coupling. The plasma frequency is Drude's, unscreened. All electrons are taken to have one mean free path λ, which isn't calculated. Correlations that make electrons heavier are left out."], "structure": {"cell": {"a": 7.271, "b": 3.522, "c": 14.465}, "sites": [["Zr", "4c", 0.0045, 0.25, 0.0953], ["Zr", "4c", 0.1325, 0.25, 0.5674], ["Zr", "4c", 0.3279, 0.25, 0.7681], ["Ni", "4c", 0.3942, 0.25, 0.2045], ["S", "4c", 0.2524, 0.25, 0.9464]], "relaxed_in": "r²SCAN", "starting_structure": "a calculated one from the Alexandria database"}, "values": {"plasma_frequency_eV": 2.65, "rms_fermi_velocity_1e5_m_per_s": 2.6, "resistivity_times_mean_free_path_1e-16_ohm_m2": 19.1, "lowest_plasma_frequency_eV": 1.51, "highest_plasma_frequency_eV": 3.72, "resistivity_times_mean_free_path_along_best_axis_1e-16_ohm_m2": 10.4, "resistivity_times_mean_free_path_along_worst_axis_1e-16_ohm_m2": 52.1}, "ground_state": {"method": "r²SCAN", "program": "dft", "energy_above_hull_meV_per_atom": 82, "magnetic_order": "none"}, "notes_on_the_results": {"notes": ["The plasma frequency is 3.72 eV along b, 2.23 along a and 1.51 along c, with a root mean square of 2.65. On their own k-mesh, these sums have 0.73 states per eV and atom at the Fermi level.", "The resistivity times λ is 10.4 × 10⁻¹⁶ Ω m² along b, 24.3 along a and 52.1 along c, with a harmonic mean of 19.1."]}, "run_times": {"this_property": ["r²SCAN single point with band energies, 5 runs (20 atoms, 112 k-points): from 19 s (bands at 51 k-points) to 73 s (bands at 320 k-points) on 16 vCPUs (Intel Xeon), summing to 3.8 min.", "BoltzTraP2, band interpolation and Boltzmann transport, 3 runs (20 atoms): from 2 s (13 bands, 51 irreducible k-points) to 2 s (14 bands, 282 irreducible k-points) on 4 vCPUs (AMD EPYC), summing to 6 s.", "Together these used 61 vCPU-minutes."]}}